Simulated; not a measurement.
{"formula": "Sc3Pd2Al3", "space_group": "P-62m", "property": "plasma frequency and Fermi velocity", "method": {"name": "r²SCAN", "program": "The DFT code and BoltzTraP2 26.3.1", "known_error": "In our tests on 28 metals, its plasma frequencies missed the measured ones by 13% in the median and were mostly too high, most of all in the magnets Fe and FeSn, at 1.7 and 2.6 times the measured."}, "notes": ["BoltzTraP2 interpolated the bands from 1960 irreducible k-points. The sums over the Fermi surface are at 300 K, without spin–orbit coupling. The plasma frequency is Drude's, unscreened. All electrons are taken to have one mean free path λ, which isn't calculated. Correlations that make electrons heavier are left out."], "structure": {"cell": {"a": 7.121, "c": 3.367}, "sites": [["Sc", "3f", 0.4135, 0, 0], ["Pd", "2d", "1/3", "2/3", 0.5], ["Al", "3g", 0.7705, 0, 0.5]], "relaxed_in": "r²SCAN", "starting_structure": "a calculated one from the Alexandria database"}, "values": {"plasma_frequency_eV": 3.89, "rms_fermi_velocity_1e5_m_per_s": 4.27, "resistivity_times_mean_free_path_1e-16_ohm_m2": 15.5, "lowest_plasma_frequency_eV": 2.75, "highest_plasma_frequency_eV": 5.49, "resistivity_times_mean_free_path_along_best_axis_1e-16_ohm_m2": 8.56, "resistivity_times_mean_free_path_along_worst_axis_1e-16_ohm_m2": 26.1}, "ground_state": {"method": "r²SCAN", "program": "dft", "energy_above_hull_meV_per_atom": 107, "magnetic_order": "none"}, "notes_on_the_results": {"notes": ["The plasma frequency is 2.75 eV in the ab plane and 5.49 along c, with a root mean square of 3.89. On their own k-mesh, these sums have 0.59 states per eV and atom at the Fermi level.", "The resistivity times λ is 26.1 × 10⁻¹⁶ Ω m² in the ab plane and 8.56 along c, with a harmonic mean of 15.5."]}, "run_times": {"this_property": ["r²SCAN single point with band energies, 2 runs (8 atoms, 432 k-points): 25 s (bands at 64 k-points) and 28 s (bands at 132 k-points) on 4 vCPUs (Intel Xeon).", "r²SCAN single point with band energies, 8 runs (8 atoms, 432 k-points): from 9 s (bands at 294 k-points) to 40 s (bands at 980 k-points) on 16 vCPUs (Intel Xeon), summing to 3.3 min.", "BoltzTraP2, band interpolation and Boltzmann transport, 5 runs (8 atoms): from 5 s (5 bands, 64 irreducible k-points) to 33 s (6 bands, 1,960 irreducible k-points) on 4 vCPUs (AMD EPYC), summing to 59 s.", "Together these used 61 vCPU-minutes."]}}